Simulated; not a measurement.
{"property": "core-level binding energies and their shifts (XPS)", "surface": "amorphous Al₂O₃ with 7.2 OH per nm²", "species": "What this step leaves on the surface.", "step": "First ligand exchange, on amorphous Al₂O₃ with 7.2 OH per nm²: TiCl₄ binds at O–H and loses Cl as HCl", "equation": "O–H* + TiCl₄ → O–TiCl₃* + HCl", "notation": "A star marks what is bound to the surface.", "molecules": ["TiCl₄, titanium tetrachloride", "HCl, hydrogen chloride"], "structure_from": "r²SCAN+rVV10 in our DFT code relaxed it, after a search with a learned potential. In that functional the step's energy is -0.95 eV, where a negative one is downhill. That doesn't show that the step occurs, and the product may have lower forms.", "series": ["Core levels after a step on several surfaces: TiCl₄ binds at X–H and loses Cl as HCl, changing the surface", "Core levels after a step on amorphous Al₂O₃ with 7.2 OH per nm²: MCl₄ binds at O–H and loses Cl as HCl, changing the central atom M", "Core levels after a step on amorphous Al₂O₃ with 7.2 OH per nm²: TiL₄ binds at O–H and loses L as HL, changing the ligand L"], "slab": "The slab was cut from a glass that the learned potential PET-MAD-S 1.6 quenched from the melt, and that r²SCAN+rVV10 relaxed to zero stress. Its lower part is held, and carries three split water molecules. That potential placed the water, and annealed the slab, and r²SCAN+rVV10 then chose among several forms. Here its cell has 36 Al, 61 O, 13 H, Ti and 3 Cl in all, on 1.11 nm², which makes 0.90 of the added species per nm². This is one patch of 1.1 nm² of one glass, whose sites differ from each other and from other patches'. The clean face is metastable, as a rearranged form of a slab of 111 atoms lies about 1.0 eV lower in r²SCAN+rVV10.", "definition": "A binding energy is the energy that takes one electron out of that atom's core shell, with the other electrons relaxed and the nuclei held, as in the main line of an X-ray photoelectron spectrum (XPS). It counts from the clean face's vacuum level, with the substrate's own lines held where they are on the clean face, as spectra are aligned in practice. A measured spectrum counts from the sample's Fermi level, and so lies several eV lower, so it's the distances between the lines here, the substrate's included, that compare with one. A shift is this line less the other, so that a positive one is a higher binding energy. Its initial-state part is the change in the depth of the shell's Kohn–Sham level without a hole, and its final-state part is the rest, which is negative where the hole is better screened. Satellites, multiplets and vibrations are left out.", "method": "Plane-wave PAW DFT in VASP 6.6.1, in r²SCAN, HSE06 and PBEsol, all on that one structure, with a cutoff of 450 eV, real-space projectors, Gaussian smearing of 0.05 eV, the Γ point, and the Coulomb kernel cut off across the vacuum. The PAW files are Al_GW, O, H, Ti_sv and Cl_GW. Each energy is the difference of two self-consistent total energies, with and without the hole (ΔSCF). The hole is spherical and has no spin, and the rest of the core is frozen. The runs have no spin. The electron leaves the slab. Our own classical correction turns the thin slab, with a hole in every cell, into a thick solid with one hole. It treats the hole as a charge in a layered dielectric (after Komsa and Pasquarello, Phys. Rev. Lett. 110, 095505, 2013), whose permittivity is the slab's own answer to a field in r²SCAN. With a hole the bands' fillings are held, with few or no empty bands, so VASP's warnings of too few bands and of their order are expected. The energy is minimised until a step gains under 3 meV, or for at most 16 steps (twice, if those still gain over 30), in PBEsol from the ground state's orbitals, and then in each other functional from the last one's. That aims at the state which grows out of the ground state, though where the hole pulls an empty level down, electrons can drift into it. Charges are Bader's, from critic2, and count the hole's own. They're only a rough guide to a shift, since a hole makes its atom's basin swell, and the border between two atoms of one element moves easily. So a species' gain of Bader electrons overstates what the hole draws from the slab, most of all where its atom is bonded to the surface. A bond here is a distance within about 0.4 Å of the sum of two covalent radii.", "scale": "The calculation gives only differences, so each functional is made to match one measured line of each element, which no shift depends on: Ti 2p3/2 at 453.8 eV from the Fermi level in titanium (as given by the X-Ray Data Booklet), with HSE06 made to match r²SCAN on TiCl4 gas instead; Cl 2p3/2 at 207.39 eV in HCl gas (as given by Beach, 1985); O 1s at 539.9 eV in H2O gas (as given by Ozaki et al., 2016); Al 2p3/2 at 72.7 eV from the Fermi level in aluminium (as given by Preobrajenski et al., 2021), with HSE06 made to match r²SCAN on AlCl3 gas instead. ", "known_errors": "Our lab check was on OH, water and small molecules on oxides, half of them on TiO₂. r²SCAN missed 14 measured shifts between two lines of one element in one sample by 0.30 eV on average, or 11% of their mean size (HSE06 by 0.31 eV and PBEsol by 0.29 eV), and by 1.1 at most, and had the right sign in 14 of the 14 of 0.2 eV or more. It missed 4 distances between lines of unlike elements by 0.34 eV on average, or 0.16% (HSE06 by 0.26 eV and PBEsol by 0.53 eV), and by 0.5 at most. That met our own marks. It had no case like this one, with such a species on this sort of substrate, so these values' errors may be larger. A transition metal's own line in a compound is less sure: r²SCAN missed 6 measured shifts of Ti, Cr, Fe and Co between gases by 0.45 eV on average, or 18% (HSE06 by 0.30 eV). The scale of Ti and Al is set in a metallic crystal, and carries over to other materials less well. On such scales r²SCAN's binding energies of gases were off from measurements by -0.1 to +0.1 eV for Sn, -1.2 to -0.3 eV for Ti, -1.1 to -0.3 eV for Cr, +0.3 to +0.4 eV for Fe and +0.2 to +0.9 eV for Co (at most 0.3%), and no other element was tested. A distance between such a line and another element's has that error too, and shifts between like compounds should be surer. On the molecules by which we chose the PAW files, r²SCAN's shifts differed on average from those of all-electron PySCF, whose whole core relaxes, by 0.09 eV for Ti (3%; 3 molecules; 0.10 eV in the final-state part alone), 0.09 eV for Cl (3%; 7 molecules; 0.03 eV in the final-state part alone), 0.03 eV for O (2%; 8 molecules; 0.05 eV in the final-state part alone) and 0.15 eV for Al (6%; 6 molecules; 0.09 eV in the final-state part alone). In tests on a few insulators and semiconductors, a line moved by 0.03 eV on average and 0.16 at most with the holes twice as far apart, at the same coverage (21 holes, in PBEsol); by 0.03 eV on average and 0.10 at most with a thicker slab (9 holes, in PBEsol); by 0.01 eV on average and 0.08 at most with a finer k-mesh (15 holes, in PBEsol); by 0.03 eV on average and 0.13 at most with a cutoff of 600 eV and exact projectors (9 holes, in r²SCAN). Between our thin slabs of one compound, the distance of the substrate's own lines from each other varies by up to about 0.4 eV (0.7 in SrTiO₃). No shift of a surface species from a free molecule was checked against measurements, and such a one also has the error of the face's vacuum level. The lines are for this coverage, and include the field of the species in the other cells. In three PBEsol tests outside metals, a quarter of the coverage moved a line by 0.14 to 0.37 eV, or 14 to 27% of the species' change to the vacuum level. A line also depends on its structure: bonds 0.02 Å shorter moved one molecule's Hf 4f by 0.22 eV.", "doubts_on_the_structure": ["Each line's atom is described by its bonds in the structure that was used."], "substrate": {"about": "Its own lines are of a hole on one atom near the clean slab's middle, which is only 5 Å under its outermost atoms, moved by their initial-state shifts to the mean of that element's atoms there.", "binding_energy_eV": {"Al 2p3/2": {"r²SCAN": 79.2, "HSE06": 79.16, "PBEsol": 78.93}, "O 1s": {"r²SCAN": 536.03, "HSE06": 535.99, "PBEsol": 536.04}}, "standard_deviation_of_those_atoms'_levels_in_r²SCAN_eV": {"Al": 0.38, "O": 0.44}, "electronic_permittivity_in_the_slab's_middle_in_r²SCAN": 2.8, "change_of_the_vacuum_level_from_the_clean_face's_in_r²SCAN_eV": 0.61}, "lines": [{"line": "Ti 2p3/2", "atom": "Ti1", "which_is": "Ti in Cl3Ti, bonded to 3 Cl, and to O of the surface", "atoms_like_it_with_itself": 1, "bond_lengths_ang": {"Cl": [2.2, 2.23, 2.23], "surface O": [1.7]}, "height_over_the_clean_face's_outermost_heavy_atom_ang": 0.8, "rerun": "So r²SCAN and HSE06 were run again from r²SCAN's own ground state, which stops sooner, with less of that transfer, and those are the values here. Where a transfer is real, the first value may be the better one. PBEsol's correction for the images takes the new dipole too. At first r²SCAN gave 462.68 eV.", "doubt": "Its energy was slow to settle, probably as electrons drifted into a level that the hole pulls down. So every functional's value may include some or all of that transfer, and a measured line may be split, or lie higher. ", "binding_energy_eV": {"r²SCAN": 462.91, "HSE06": 462.98, "PBEsol": 462.45}, "shifts": [{"from": "free TiCl4's Ti bonded to 4 Cl", "eV": {"r²SCAN": -2.04, "HSE06": -1.98, "PBEsol": -2.11}, "initial-state_part_in_r²SCAN_eV": -1.32, "final-state_part_in_r²SCAN_eV": -0.72}], "in_r²SCAN": {"bader_charge_without_and_with_the_hole_e": [2.07, 1.82], "species'_gain_of_bader_electrons_with_the_hole": 0.44, "correction_for_the_hole's_images_already_included_eV": 3.08}}, {"line": "Cl 2p3/2", "atom": "Cl2", "which_is": "Cl in Cl3Ti, bonded to Ti", "atoms_like_it_with_itself": 3, "bond_lengths_ang": {"Ti": [2.23]}, "height_over_the_clean_face's_outermost_heavy_atom_ang": 0.5, "binding_energy_eV": {"r²SCAN": 204.18, "HSE06": 204.21, "PBEsol": 204.11}, "shifts": [{"from": "free TiCl4's Cl bonded to Ti", "eV": {"r²SCAN": -1.84, "HSE06": -1.85, "PBEsol": -1.92}, "initial-state_part_in_r²SCAN_eV": -1.13, "final-state_part_in_r²SCAN_eV": -0.71}], "in_r²SCAN": {"bader_charge_without_and_with_the_hole_e": [-0.59, 0.09], "species'_gain_of_bader_electrons_with_the_hole": 0.14, "range_of_the_like_atoms'_initial-state_shifts_from_this_one_eV": [-0.08, 0.07], "correction_for_the_hole's_images_already_included_eV": 3.09}}, {"line": "O 1s", "atom": "O3", "which_is": "surface O bonded to Al, and to Ti of the species", "atoms_like_it_with_itself": 1, "bond_lengths_ang": {"Al": [1.79], "species Ti": [1.7]}, "height_over_the_clean_face's_outermost_heavy_atom_ang": -0.1, "binding_energy_eV": {"r²SCAN": 536.01, "HSE06": 536.0, "PBEsol": 536.03}, "shifts": [{"from": "the substrate's own line", "eV": {"r²SCAN": -0.02, "HSE06": 0.01, "PBEsol": -0.02}, "initial-state_part_in_r²SCAN_eV": 0.58, "final-state_part_in_r²SCAN_eV": -0.6}], "in_r²SCAN": {"bader_charge_without_and_with_the_hole_e": [-1.2, -0.74], "correction_for_the_hole's_images_already_included_eV": 3.07}}, {"line": "O 1s", "atom": "O4", "which_is": "surface O bonded to H and 2 Al", "atoms_like_it_with_itself": 1, "bond_lengths_ang": {"H": [1.02], "Al": [1.78, 1.79]}, "hydrogen_bonds": ["donated to O, 1.56 Å from the H"], "height_over_the_clean_face's_outermost_heavy_atom_ang": -2.5, "binding_energy_eV": {"r²SCAN": 537.69, "HSE06": 537.67, "PBEsol": 537.59}, "shifts": [{"from": "the substrate's own line", "eV": {"r²SCAN": 1.65, "HSE06": 1.68, "PBEsol": 1.55}, "initial-state_part_in_r²SCAN_eV": 1.2, "final-state_part_in_r²SCAN_eV": 0.45}], "in_r²SCAN": {"bader_charge_without_and_with_the_hole_e": [-1.57, -0.92], "correction_for_the_hole's_images_already_included_eV": 2.77}}, {"line": "O 1s", "atom": "O5", "which_is": "surface O bonded to 3 Al", "atoms_like_it_with_itself": 1, "bond_lengths_ang": {"Al": [1.79, 1.8, 1.94]}, "hydrogen_bonds": ["accepted from O, 1.56 Å from the H"], "height_over_the_clean_face's_outermost_heavy_atom_ang": -2.9, "binding_energy_eV": {"r²SCAN": 535.98, "HSE06": 535.94, "PBEsol": 536.05}, "shifts": [{"from": "the substrate's own line", "eV": {"r²SCAN": -0.05, "HSE06": -0.05, "PBEsol": 0.0}, "initial-state_part_in_r²SCAN_eV": -0.08, "final-state_part_in_r²SCAN_eV": 0.03}], "in_r²SCAN": {"bader_charge_without_and_with_the_hole_e": [-1.63, -0.94], "correction_for_the_hole's_images_already_included_eV": 2.75}}], "agreement_of_the_functionals": {"shifts_whose_sign_they_agree_on": 3, "shifts_whose_sign_they_disagree_on": 0, "other_shifts_within_0.1_eV_of_zero_in_one_or_more": 2, "their_mean_span": "0.08 eV, or 7% of the shifts' mean size"}, "clean_face's_top_atoms'_binding_energies_in_r²SCAN_eV": ["O bonded to H and 2 Al, 1.3 Å deep: 537.32", "O bonded to H and 2 Al, 2.4 Å deep: 537.54", "O bonded to H and Al, 0.0 Å deep: 536.31", "O bonded to H and Al, 0.5 Å deep: 537.19", "O bonded to H and 3 Al, 2.9 Å deep: 537.35", "O bonded to 3 Al, 2.8 Å deep: 535.97", "O bonded to 3 Al, 2.8 Å deep: 536.76", "O bonded to 2 Al, 2.5 Å deep: 535.84"], "structure": {"about": "In Å, with z along the outward normal. The atoms with lines are numbered, and the rest of the species and the slab's nearest atoms follow.", "cell_ang": [[10.363, 0.0, 0.0], [-0.074, 10.699, 0.0], [0.0, 0.0, 25.0]], "atoms": ["Ti1 0.00 0.00 0.00", "Cl2 0.57 2.13 -0.28", "O3 -1.42 -0.32 -0.88", "O4 1.31 0.83 -3.31", "O5 -1.07 -0.01 -3.70", "Cl -0.35 -0.44 2.13", "Cl 1.57 -1.35 -0.83", "H 0.36 0.45 -3.27", "Al 0.99 2.52 -3.76", "Al -1.93 1.46 -4.25", "Al 2.25 -0.35 -4.27", "Al -2.42 -0.38 -2.36", "Al -0.88 -1.68 -4.35", "O -2.20 -2.07 -3.11", "O -2.99 1.26 -2.71", "O -0.72 2.62 -3.53", "O 1.03 -1.45 -4.77", "H 2.65 -3.46 -2.20", "O 3.23 0.70 -5.27", "O -1.89 -1.58 -5.86", "O -3.96 -1.30 -1.72", "O 1.21 2.76 -5.50", "O -1.56 1.66 -6.12", "O 2.24 3.67 -3.19", "O 3.81 -0.98 -3.58", "H 1.79 4.96 -0.78", "O -4.01 0.21 -4.88", "H -4.66 -1.00 -1.13", "O 2.68 -3.58 -3.17", "O -0.30 -3.36 -4.54", "Al 3.88 3.26 -3.75"]}, "run_times": ["the ground state of a slab in VASP, in PBEsol and then r²SCAN and then HSE06, with its answer to a field (114 atoms): 831 s on 16 vCPUs (Intel Xeon).", "a core hole of a slab in VASP, in PBEsol and then r²SCAN and then HSE06, 5 runs (114 atoms): 462 to 901 s each on 16 vCPUs (Intel Xeon).", "a core hole of a slab in VASP, in r²SCAN and then HSE06 (114 atoms): 937 s on 16 vCPUs (AMD EPYC)."]}